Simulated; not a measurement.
{"formula": "Ru2Ge3", "space_group": "P-4c2", "property": "surface energy and band edges", "of": {"face": "(0 0 1)", "termination": "half a plane of RuGe2, with Ru at 1.17 Å beneath it as cut"}, "method": {"name": "r²SCAN on a slab, with HSE06 for the band edges that are marked so", "program": "dft", "known_error": "In our tests on ten faces, ionisation energies were on average 0.4 eV off in HSE06 and 0.8 in r²SCAN, and up to 1.1 and 1.7 too low (MgO), and seven faces' affinities 0.3 and 0.4 eV off on average, and up to 0.9 and 1.2; the surface energy is untested."}, "notes": ["The band edges given are the crystal's own.", "The surface stress is rough: in our test on one face of a metal, it went from 0.8 to 1.9 N/m with the mesh and the thickness.", "The cut leaves half of one plane on each side, and a face that ends in a whole plane can have very different values.", "The slab is bare and stoichiometric. A learned potential (PET-OMat) chose its cut and starting positions, from which r²SCAN relaxed it, with its middle held. A reconstruction may have been missed.", "The remaining notes are on the crystal's structure and ground state.", "A real form can lie above another if it is made at high pressure or temperature. DFT can also misrank two forms, as r²SCAN puts rutile above anatase, and hcp Co above bcc.", "In an intermetallic compound, boride, carbide or silicide of a transition metal, the gap in r²SCAN can be too wide as well as too narrow."], "caution": "Some of these results are doubtful; see the notes after them.", "values": {"surface_energy_J_per_m2": 2.05, "ionisation_energy_eV": 4.46, "electron_affinity_eV": 4.0, "ionisation_energy_hse06_eV": 4.44, "electron_affinity_hse06_eV": 3.66, "work_function_eV": 4.72, "gap_at_face_eV": 0.0, "tensile_surface_stress_averaged_over_directions_N_per_m": 0.5, "outer_atoms_move_out_from_slab_middle_A": {"Ru": -0.16, "Ge": -0.19}}, "structure": {"cell": {"a": 5.736, "c": 9.278}, "sites": [["Ru", "2a", 0, 0, 0.25], ["Ru", "2d", 0.5, 0.5, 0], ["Ru", "4i", 0, 0.5, 0.1233], ["Ge", "4e", 0.3265, 0.3265, 0.25], ["Ge", "8j", 0.1517, 0.2823, 0.9143]], "relaxed_in": "r²SCAN", "starting_structure": "a calculated one from the Materials Project", "slab": {"atoms": 120, "thickness_A": 27.8, "surface_cell": {"a": 8.11, "b": 8.11, "gamma": 90.0}}}, "ground_state": {"method": "r²SCAN", "program": "dft", "energy_above_hull_meV_per_atom": 6, "magnetic_order": "none"}, "notes_on_the_results": {"notes": ["The face has states of its own at the Fermi level. Moments or a larger reconstruction could open a gap and lower the energy.", "In the slab's middle the Fermi level lies 0.3 eV under the crystal's gap. In a thick crystal, charge would pass between the face and the inside and bend the bands, so the ionisation energy and the affinity may be too low by about as much.", "The band edges in HSE06 rest on its gap for the crystal, of 0.78 eV. In our tests on eight semiconductors of Ru or Ir, HSE06's gaps were 0.3 eV wider than measured on average, and r²SCAN's were the nearer in six.", "HSE06 was run on a mesh that is coarse for a slab with no gap, so its band edges are less sure.", "The cut breaks 30.4 Ru–Ge (2.39 to 3.10 Å) bonds per nm², besides 6.1 Ru–Ru (3.10 Å) contacts, for the two new faces together.", "Another cut of this face gives 2.08 J/m², as the mean of its two sides.", "Another cut of this face gives 2.01 J/m².", "The remaining notes are on the crystal's structure and ground state.", "The crystal lies 6 meV per atom above another structure of this formula, one from the Materials Project in space group Pbcn."]}, "run_times": {"this_property": ["The learned potential PET-OMat, first guess at the structure, which DFT may not use (20 atoms): 8 s on 4 vCPUs (Intel Xeon).", "The learned potential PET-OMat, screening and relaxations of candidate slabs, 4 runs: from 91 s (at most 128 atoms, 1 face) to 5.9 min (at most 128 atoms, 13 faces) on 16 vCPUs (AMD EPYC), summing to 11 min.", "r²SCAN single point, 36 runs: from 23 s (80 atoms, 4 k-points, cell with vacuum) to 16 min (120 atoms, 25 k-points, cell with vacuum) on 16 vCPUs, summing to 2.2 h.", "r²SCAN single point, 5 runs: from 15 s (20 atoms, 100 k-points) to 16 min (60 atoms, 40 k-points, cell with vacuum) on 4 vCPUs (Intel Xeon), summing to 23 min.", "r²SCAN relaxation in a fixed cell (60 atoms, 8 k-points, cell with vacuum, 7 steps): 5.0 min on 4 vCPUs (Intel Xeon 6975P-C).", "r²SCAN relaxation in a fixed cell, 20 runs (cell with vacuum): from 32 s (40 atoms, 12 k-points, 7 steps) to 15 min (120 atoms, 16 k-points, 7 steps) on 16 vCPUs, summing to 81 min.", "HSE06 single point with band energies (20 atoms, 75 k-points, bands at 2 k-points): 2.0 min on 16 vCPUs (Intel Xeon).", "r²SCAN single point with band energies, 2 runs (20 atoms, bands at 1 k-point): 48 s (75 k-points) and 54 s (64 k-points) on 4 vCPUs (Intel Xeon).", "r²SCAN single point with band energies (120 atoms, 49 k-points, bands at 16 k-points, cell with vacuum): 8.0 min on 16 vCPUs (Intel Xeon).", "HSE06 single point, 7 runs (cell with vacuum): from 6.1 min (40 atoms, 12 k-points) to 33 min (60 atoms, 8 k-points) on 16 vCPUs, summing to 1.7 h.", "Together these used 92 vCPU-hours.", "These runs were for 7 cuts of its faces together."]}}